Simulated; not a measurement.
{"formula": "CaS3O10", "space_group": "P2_1/c", "property": "point defect", "of": {"defect": "N on O's site", "site": ["O", "4e", 0.1784, 0.6497, 0.3488]}, "method": {"name": "HSE06 supercell at one k-point, with the atoms held where r²SCAN left them after a search in PBEsol, and corrected for its size", "program": "VASP 6.6.1, with our DFT code for the band gap and the permittivities, and pydefect 0.10.1 for the correction"}, "notes": ["The remaining notes are on the crystal's structure and ground state.", "The gap in r²SCAN is typically 20 to 30% too narrow, by our tests."], "caution": "Some of these results are doubtful; see the notes after them.", "structure": {"cell": {"a": 8.425, "b": 9.075, "c": 12.935, "beta": 128.83}, "sites": [["Ca", "4e", 0.2259, 0.2253, 0.0228], ["S", "4e", 0.0556, 0.0763, 0.2128], ["S", "4e", 0.2961, 0.612, 0.1388], ["S", "4e", 0.3533, 0.6645, 0.502], ["O", "4e", 0.0078, 0.5759, 0.6728], ["O", "4e", 0.0918, 0.6552, 0.0795], ["O", "4e", 0.1182, 0.1609, 0.1497], ["O", "4e", 0.1646, 0.1045, 0.3511], ["O", "4e", 0.1784, 0.6497, 0.3488], ["O", "4e", 0.3196, 0.5644, 0.5716], ["O", "4e", 0.328, 0.0423, 0.6338], ["O", "4e", 0.3299, 0.6721, 0.0273], ["O", "4e", 0.4526, 0.6863, 0.26], ["O", "4e", 0.4608, 0.1578, 0.9793]], "relaxed_in": "r²SCAN", "starting_structure": "a calculated one from the Materials Project"}, "values": {"stable_charges": null, "transition_levels": null}, "ground_state": {"method": "r²SCAN", "program": "our DFT code", "energy_above_hull_meV_per_atom": 0, "magnetic_order": "none"}, "notes_on_the_results": {"notes": ["Charges from +1 to −1 were calculated, in a supercell of 112 atoms whose images lie 12.4 Å apart. There, at one mean-value k-point, away from Γ, VASP relaxed eleven defect structures with PBEsol, and then, with r²SCAN, the best at each charge that the defect held. A relaxation stops, often at its first step in the second functional, once it is predicted to gain under 4 meV more in the first or 8 meV in the second, and that gain is counted. One that runs out of steps may have up to 50 meV left. The size correction (after Kumagai and Oba) uses a static permittivity of 5.3 to 6.1 by axis. Of three sites it is on the one that is lowest at a charge of −1, by 1.26 and 1.38 eV in PBEsol. Its other charges were started only there, and on another site its levels may differ. Of the ten sites that O has, only three were calculated.", "VASP then ran HSE06 on three of the defect's structures and on the perfect cell, with the atoms held. Those are the states that were stable in r²SCAN or might become so, and the hybrid hasn't tested any other charge. The valence-band top is the perfect cell's highest level, moved by r²SCAN's step from its k-point to the true top, and the gap of 7.3 eV is HSE06's by our DFT code.", "Its levels in HSE06 aren't settled, since not every run finished soundly.", "Counting from the valence-band top, the study from r²SCAN's energies, in the same gap, has (+1/0) at 0.24 eV; (0/−1) at 2.30 eV.", "These further numbers aren't settled. By HSE06's own states, at 0 and −1, (0/−1) lies 2.17 eV above the valence-band top."], "on_the_method": {"known_error": "Only two deep acceptors' levels were checked, which were 0.06 and 0.13 eV deeper than measured."}}, "run_times": {"this_property": ["Our DFT code, r²SCAN single point (56 atoms, 12 k-points): 20 s on 4 vCPUs (Intel Xeon 6975P-C).", "Our DFT code, HSE06 single point with band energies (56 atoms, 8 k-points, bands at 1 k-point): 3.1 min on 32 vCPUs (AMD EPYC).", "Our DFT code, r²SCAN single point with band energies (56 atoms, 36 k-points, bands at 4 k-points): 16 s on 16 vCPUs (AMD EPYC).", "Our DFT code, r²SCAN DFPT Γ-point phonons, permittivity and Born charges with their ground state (56 atoms, 12 k-points, further k-points of its own for the field's response): 3.6 min on 16 vCPUs (AMD EPYC).", "pydefect, finite-size charge corrections, 11 runs: 2 to 3 s each on 4 vCPUs, summing to 23 s.", "Its runs, timed or not, include those on the perfect crystal, and the semilocal search for the defect's structures."]}}